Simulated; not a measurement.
{"formula": "Na5TaO5", "space_group": "C2/c", "property": "orbital make-up of the electronic states", "method": {"name": "r²SCAN, with Löwdin's projections of the states", "program": "our DFT code", "known_error": "In our tests on 61 crystals, our DFT code and VASP agreed within 0.05 eV on a centre and 1 point on a share nine times in ten, but another choice of orbitals often changes a share by 10 to 60% of itself, and typically moves a centre by 0.1 eV, or by 0.3 for an early metal's d and 0.7 for a metal's p."}, "notes": ["Our DFT code projects the states on free atoms' orbitals, made orthogonal by Löwdin's method, and our own script averages over energy, so counts and shares are approximate.", "A shell's centre is the mean energy of the middle 80% of its filled states, over all its element's atoms, and its marks are the means around their 10% and 90% points. Its count includes its share of the bonds, so a formally empty shell has one too.", "What a shell has below the lowest energy that is counted, as in the 2s bands of N, O and F, is left out, so its count can be short.", "Energies are from the valence-band top, and states are counted down to −12 eV. A shell may have gaps between its marks, so its centre is a mean and needn't be a level. Weight in a distant band can pull a mark far out, and the centre too.", "The shares of the highest filled and the lowest empty state are means over any states that are degenerate with them. Those within 0.3 eV can differ, since a flatter band nearby can outweigh that state.", "These states are calculated without spin–orbit coupling, which would split Ta 5d.", "The remaining notes are on the crystal's structure and ground state.", "In a wide-gap oxide of Ti, V, Nb, Ta, Mo or W, the gap in r²SCAN is typically 0 to 15% below the measured edge of absorption, by our tests."], "caution": "Some of these results are doubtful; see the notes after them.", "values": {"filled_shells": {"Ta 5d": {"electrons_per_atom": 2.5, "centre_eV": -3.03, "lower_mark_eV": -3.4, "upper_mark_eV": -2.6}, "O 2p": {"electrons_per_atom": 5.1, "centre_eV": -1.65, "lower_mark_eV": -3.2, "upper_mark_eV": -0.3}}, "shares_within_0.3_eV_of_the_valence_band_top_percent": {"O 2p": 97, "the rest": 2}, "shares_within_0.3_eV_of_the_conduction_band_bottom_percent": {"O 2p": 4, "Ta 5d": 2, "the rest": 94}, "shares_of_the_highest_filled_state_percent": {"O 2p": 98, "the rest": 1}, "shares_of_the_lowest_empty_state_percent": {"Ta 5d": 2, "O 2p": 1, "the rest": 97}}, "structure": {"cell": {"a": 6.264, "b": 10.199, "c": 9.984, "beta": 106.72}, "sites": [["Na", "4e", 0, 0.1699, 0.25], ["Na", "8f", 0.166, 0.3413, 0.0786], ["Na", "8f", 0.1705, 0.1147, 0.5492], ["Ta", "4e", 0, 0.5922, 0.25], ["O", "4e", 0, 0.4067, 0.25], ["O", "8f", 0.1318, 0.3286, 0.6182], ["O", "8f", 0.2033, 0.1068, 0.1047]], "relaxed_in": "r²SCAN", "starting_structure": "a calculated one from the Materials Project"}, "ground_state": {"method": "r²SCAN", "program": "our DFT code", "energy_above_hull_meV_per_atom": 0, "magnetic_order": "none"}, "notes_on_the_results": {"notes": ["The rest of the states lies in shells that aren't named, such as most elements' outer s, or in no orbital, as between the atoms. At the conduction-band bottom it is so large that the named shells are a poor description. Most metals' empty p shells aren't projected on, so their neighbours' counts and shares take in part of that weight.", "The remaining notes are on the crystal's structure and ground state.", "An estimate puts this formula's other structure higher. It rests on a stored DFT result in ABINIT's r²SCAN, shifted by a fit to the scale of our DFT code's r²SCAN. Only the shift depends on a structure that a learned potential relaxed."]}, "run_times": {"this_property": ["Our DFT code, r²SCAN single point with density of states (22 atoms, 75 k-points, 726-point k-mesh for the density of states): 45 s on 16 vCPUs (AMD EPYC)."]}}